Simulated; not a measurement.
{"formula": "Ca2NiPtSn4", "space_group": "Amm2", "property": "optical response and colour of a metal", "method": {"name": "r²SCAN", "program": "dft", "known_error": "In our tests on 21 metals, its reflectance near 633 nm missed the measured one by 4 percentage points in the median, but by 19 to 28 in copper, TiN and AuAl₂, and in an earlier test by 38 in VN."}, "notes": ["The spectrum is that of independent particles, without local fields or spin–orbit coupling. The free electrons' damping isn't calculated, but taken as 0.1 eV. The transitions between bands are smeared by 0.1 eV, and their lifetimes, which would smooth peaks and dips, are left out.", "A reflectance is a flat surface's at normal incidence, and the colour is that of its mirror reflection in daylight. They and ε are means over polarisations. The film is free-standing and has that mean ε, and the sunlight is AM1.5G. The sphere is far smaller than the wavelength, and a value for a range is a mean over photon energy.", "The lowest plasmon is taken as the first energy at which ε₁ rises through zero with an ε₂ under 2, or under 5 if that zero is sharp. The strongest peak of energy loss can lie far higher. Over 8 eV ε₁ often grazes zero, so the plasmon can be many eV wide, and another zero could have counted. Its energy hasn't been tested against measurement."], "structure": {"cell": {"a": 7.455, "b": 4.301, "c": 11.209}, "sites": [["Ca", "2a", 0, 0, 0], ["Ca", "2b", 0.5, 0, 0.1295], ["Ni", "2a", 0, 0, 0.27], ["Pt", "2b", 0.5, 0, 0.8566], ["Sn", "4c", 0.1977, 0, 0.7074], ["Sn", "4c", 0.287, 0, 0.414]], "relaxed_in": "r²SCAN", "starting_structure": "a calculated one from the Open Quantum Materials Database"}, "values": {"unscreened_plasma_energy_of_free_electrons_eV": 4.52, "least_unscreened_plasma_energy_over_polarisations_eV": 4.31, "polarisation_of_plasmon_and_onset": "along a", "lowest_plasmon_eV": 13.37, "interband_onset_eV": null, "reflectance_percent": {"450 nm": 51, "550 nm": 52, "633 nm": 52, "650 nm": 52}, "permittivity_at_633_nm": {"ε1": 1.5, "ε2": 20}, "interband_ε2": {"0.5 eV": 38, "0.75 eV": 29, "1 eV": 20, "1.25 eV": 19, "1.5 eV": 18, "2 eV": 19, "3 eV": 14, "5 eV": 7.4}, "colour_CIELAB": {"L*": 77, "a*": 1, "b*": 1, "C*": 1}, "sunlight_absorbed_by_an_opaque_piece_percent": 44, "daylight_through_a_10_nm_film_percent": 25, "width_of_hyperbolic_range_eV": 0.0, "absorption_of_a_small_sphere_in_water_um2_per_um3": {"400 to 700 nm": 15, "700 to 1350 nm": 6.7}, "mean_interband_ε2_from_800_to_2500_nm": 23}, "ground_state": {"method": "r²SCAN", "program": "dft", "energy_above_hull_meV_per_atom": 19, "magnetic_order": "none"}, "notes_on_the_results": {"notes": ["The free electrons' plasma energy is 4.52 eV (4.9 along a, 4.3 along b and 4.3 along c). The plasmon is given for light polarised along a, where the crystal conducts best. That polarisation's ε₁ first rises through zero at 1.33 eV, but with an ε₂ of 18 that is too damped to count as a plasmon. The lowest zero that is sharp, or has little loss, is the plasmon at 13.37 eV.", "For light polarised along a, the ε₂ of the transitions between bands is already over 1 at 0.3 eV, the lowest energy that is looked at, so no onset is given. A clear window, in which it stays under 1 just above the plasmon, is looked for only where the plasmon lies under 5 eV.", "At 633 nm, by axis, ε is 3.1 + 19i along a, 5.3 + 17i along b and −3.9 + 24i along c. Depending on the polarisation, it reflects 51% along a, 47% along b and 60% along c, a contrast of 13 points.", "The absorption of a small sphere of it in water has no strong, clear peak between 0.5 and 5 eV, but rises to 72 μm² per μm³ by 5 eV. The sphere's plasmon needs ε₁ near −3.5 and a small ε₂.", "From 1.80 eV to 2.90 eV, ε₁ is negative for one polarisation and positive for another, and that is the widest of several such stretches. But to count as hyperbolic it has to be larger in size than ε₂ in both, and no such range is 0.05 eV wide. Within that stretch it comes nearest at 2.16 eV, where ε is 1.8 + 19i along a, 6.0 + 16i along b and −7.2 + 18i along c."]}, "run_times": {"this_property": ["r²SCAN single point with independent-particle optics (8 atoms, 320 k-points, 80-point k-mesh for the optics, 128 bands, k·p interpolation between the k-points): 1.7 min on 4 vCPUs (AMD EPYC)."]}}